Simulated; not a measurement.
{"fragment": "Rh(C2H4)2", "formula": "RhC4H8", "face": "Rh(111)", "about": "Part of a network of reactions for the thermal atomic layer deposition of Rh on itself. The slab was cut from the crystal at rev-vdW-DF2's lattice (a = 3.811 Å), and is 6.6 Å thick, with its lowest 50% of atoms held. In rev-vdW-DF2's tests of this slab with Cl, CO and an adatom, a finer k-mesh than the energies' moved an energy of adsorption by up to 0.01 eV (0.6%), a wider cell (where the site was the same) by 0.04 eV (2.1%), and more held layers by 0.06 eV (3.0%), where the percentages are of those energies' mean size. The clean slab has no moment in rev-vdW-DF2, but r²SCAN+rVV10 has a magnetic state that is 3 meV an atom lower, which isn't used.", "method": "Plane-wave PAW DFT. rev-vdW-DF2 made the structures and vibrations, from starts that learned potentials proposed, and r²SCAN+rVV10, optB88-vdW and RPBE are single points on those structures. optB88-vdW is close kin to rev-vdW-DF2, so their agreement shows little, and RPBE has no dispersion, so it binds large fragments too weakly. A star marks what is adsorbed. Each fragment is alone in its cell on a clean face, where a film that grows is crowded and rough. Energies are electronic, with no zero-point energy unless they say so. The slab is Rh64, with its lowest 32 atoms held, in a cell of 1.01 nm² by 25 Å, with a dipole correction. Its k-mesh is 2×2 shifted for structures and 3×3 shifted for energies, which are extrapolated from a Gaussian smearing of 0.2 eV. Each energy had a search for lower electronic states. rev-vdW-DF2's also tested for a magnet, and the other methods have spin only where it found one. Free molecules and solids were relaxed in rev-vdW-DF2 too, in cells and meshes of their own, and each method has one cutoff for them and the slab. Atoms count as bonded within 1.22 times the sum of their covalent radii plus 0.1 Å, and hollows of different stacking aren't told apart. Wavenumbers are with the slab held still, so by the reduced mass the stretch of a bond to one of its atoms is too low, by up to about half where that atom is much the lighter.", "search": "The learned potential PET-MAD relaxed 112 starts, which were made by docking it at random sites. It then tried 96 changes to the lowest. Another learned potential relaxed 144 more starts. DFT relaxed 5 of the proposed structures.", "known_errors": ["Against 9 binding energies of H, O and small molecules on Ru, Rh and Ir, derived from measurements, the mean absolute error was 0.33 eV (29% of the mean size) in rev-vdW-DF2, 0.49 (43%) in r²SCAN+rVV10, 0.33 (29%) in optB88-vdW and 0.29 (25%) in RPBE. In rev-vdW-DF2, all of them were too strong. RPBE's error is mostly that of NH₃ and two alkanes, which it binds too weakly or not at all. In rev-vdW-DF2, 7 differences between them of over 0.2 eV (0.61 on average) were 25% off, and 100% had the right sign. So rev-vdW-DF2 missed our pass mark (0.2 eV and 25%, with differences under 50% off and 85% right in sign). Trends between faces are barely tested. No measured case had a halogen, a precursor or a large ligand, or was on Mo or a compound.", "In all 26 whole reactions that were checked against tabulated enthalpies (of metal halides, carbonyls and RuO₄), all four methods put the way from the gaseous precursor to the film too far uphill, by a mean 1.6 to 1.9 eV a molecule (47% to 57% of the mean size). Their spread doesn't show this error, and how it's shared among the steps is unknown.", "A random 75 early fragments were searched again, about three times as hard and from another seed. In rev-vdW-DF2 that found a state over 0.1 eV lower (3% of a mean formation energy) in 6 of them, by at most 0.8 eV. The larger ones among them had had about 50 to 65 starts on PET-MAD, where later ones have 112."], "first_starts_that_became_something_else_on_PET-MAD": {"Rh(CH2CH)(C2H4)* + H*": 12, "Rh(C2H4)* + C2H4*": 2, "RhH(CH2CH)(C2H4)*": 1}, "formation_energy_eV": {"reaction": "Rh(solid) + 4 CH4(g) → Rh(C2H4)2* + 4 H2(g)", "rev-vdW-DF2": 3.5, "r²SCAN+rVV10": 3.62, "optB88-vdW": 3.42, "RPBE": 4.81, "range": "1.39 eV, 36% of their mean size (0.20 eV without RPBE)", "signs": "agree"}, "in_rev-vdW-DF2": {"bonded": "Rh to 3 Rh; C to 1 Rh", "bonds_to_the_slab_Å": {"Rh1–Rh(s)": [2.43, 2.55, 2.77], "C8–Rh(s)": [2.17]}, "own_bonds_Å": {"Rh1–C2": 2.14, "Rh1–C5": 2.16, "C2–C5": 1.41, "Rh1–C11": 2.07, "C8–C11": 1.46}, "bader_charge_e": 0.05, "bader_charges_e": {"Rh1": 0.26, "C2": -0.1, "C5": -0.12, "C8": -0.12, "C11": -0.1}, "work_function_eV": {"clean": 5.43, "with_it": 4.58}, "d_band_centre_of_the_bonded_atoms_when_clean_eV": -1.77, "largest_move_of_a_slab_atom_Å": 0.21, "wavenumbers_cm-1": "43 55 76 86 97 130 138 146 218 355 376 421 506 541 626 714 790 860 897 910 927 933 996 1080 1178 1188 1197 1344 1390 1398 1465 2830 2906 2937 2951 3016 3018 3066 3101", "poses_and_their_eV_above_it_on_the_structures_mesh": [["Rh to 3 Rh; C to 1 Rh", 0.0], ["Rh to 3 Rh", 0.01], ["Rh to 3 Rh", 0.02], ["Rh to 3 Rh; C to 1 Rh", 0.03], ["Rh to 4 Rh; C to 1 Rh (×2)", 0.08]], "structure_Å": "Rh1 0.00 0.00 2.03; C2 1.24 0.05 3.77; H3 0.63 0.18 4.67; H4 1.88 -0.84 3.76; C5 1.56 1.15 2.97; H6 2.50 1.15 2.39; H7 1.17 2.15 3.19; C8 -2.40 -1.35 2.27; H9 -2.61 -2.43 2.23; H10 -3.32 -0.76 2.38; C11 -1.35 -0.99 3.23; H12 -1.62 -0.21 3.96; H13 -0.82 -1.83 3.70; Rh(s) -1.86 -0.97 0.21; Rh(s) 0.88 -1.03 0.01; Rh(s) -0.55 1.45 0.00"}, "run_times": ["a search for a fragment's poses with the learned potential PET-MAD (77 atoms): 631 s on 16 vCPUs (AMD EPYC).", "relaxations with a learned potential, and not DFT (77 atoms): 26 s on one shared H100.", "rev-vdW-DF2 relaxation of a slab, 6 runs (64 to 77 atoms): 27 to 413 s each on 16 vCPUs (AMD EPYC).", "rev-vdW-DF2 single point on a slab, with a search for lower electronic states, 4 runs (64 to 77 atoms): 18 to 341 s each on 16 vCPUs (AMD EPYC).", "r²SCAN+rVV10 single point on a slab, with a search for lower electronic states, 2 runs (64 to 77 atoms): 101 to 191 s each on 16 vCPUs (AMD EPYC).", "optB88-vdW single point on a slab, with a search for lower electronic states, 2 runs (64 to 77 atoms): 40 to 74 s each on 16 vCPUs (AMD EPYC).", "RPBE single point on a slab, with a search for lower electronic states, 2 runs (64 to 77 atoms): 29 to 50 s each on 16 vCPUs (AMD EPYC).", "rev-vdW-DF2 force constants of an adsorbate by finite differences in the DFT code, 3 runs (77 atoms): 419 to 500 s each on 16 vCPUs (AMD EPYC)."]}